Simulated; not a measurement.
{"formula": "BiCO3", "space_group": "R-3m", "property": "refractive index and optical absorption", "method": {"name": "r²SCAN+rVV10 by independent particles, moved to HSE06's gap, without excitons, local fields, phonons or spin–orbit coupling", "program": "dft", "known_error": "In our tests on 54 crystals with direct gaps over 1.2 eV, it missed the refractive index measured below the gap by 3% on average, while Abbe numbers were about a quarter too high, and absorption near the edge was often only half the measured."}, "notes": ["Local fields would lower the index and the absorption most for light polarised perpendicular to its layers. In our tests on four layered semiconductors, that index less the one within the layers was 0.2 to 0.6 too high, so a large birefringence may be half the real one, and a small one many times too small or of the wrong sign. If p, d or f levels of Bi form a band edge, spin–orbit coupling mixes them, which can brighten a weak or forbidden transition, though not one that parity forbids.", "The onsets share the error of HSE06's gap. In our tests on 56 compounds of Tl, Pb or Bi, HSE06 without spin–orbit coupling missed the measured gap by 0.5 eV on average, and was usually too wide.", "Coordinates of k are in the reciprocal axes of the conventional cell.", "The remaining notes are on the crystal's structure and ground state.", "Without spin–orbit coupling, a wide gap in r²SCAN+rVV10 of an oxide of Bi is typically within about 10% of the measured edge of absorption.", "With spin–orbit coupling a gap in r²SCAN+rVV10 is usually too narrow, so it needn't be nearer the real one than the gap without."], "caution": "Some of these results are doubtful; see the notes after them.", "values": {"refractive_index_at_long_wavelengths": 2.34, "electronic_permittivity": 5.46, "refractive_index_at_589_nm": 2.52, "refractive_index_at_589_nm_by_polarisation": {"across c": 2.37, "along c": 2.81}, "birefringence_at_long_wavelengths": 0.219, "birefringence_at_589_nm": 0.44, "abbe_number": null, "onset_of_direct_absorption_at_1_per_μm_eV": 2.65, "onset_above_band_gap_eV": 0.21, "onset_of_direct_absorption_at_10_per_μm_eV": 3.05, "direct_absorption_at_589_nm_per_μm": 0, "efficiency_of_an_ideal_solar_cell_0.5_μm_thick_by_direct_absorption_percent": 8.8}, "structure": {"cell": {"a": 5.049, "c": 18.066}, "sites": [["Bi", "6c", 0, 0, 0.0857], ["C", "6c", 0, 0, 0.4153], ["O", "18h", 0.1467, 0.8533, 0.4157]], "relaxed_in": "r²SCAN+rVV10", "starting_structure": "a calculated one from the Alexandria database"}, "ground_state": {"method": "r²SCAN+rVV10", "program": "dft", "energy_above_hull_meV_per_atom": 63, "magnetic_order": "none"}, "notes_on_the_results": {"notes": ["Every transition is moved up by 0.49 eV, which makes the least direct gap 2.63 eV, as in HSE06. The band gap in HSE06 is 2.44 eV, and without phonons nothing is absorbed between the two.", "The transition across r²SCAN+rVV10's least direct gap, at the zone-boundary point k = (0.5, 0, 0.5), is weak: its Kane energy 2|p|²/m is 0.87 eV, as a mean over polarisations (0.64 across c and 1.4 along c). The first transition at that point whose mean Kane energy is 1 eV or more lies 1.80 eV higher.", "The polarisations' onsets lie close together: their spread, from where one reaches 1 per μm to where all do, is 0.02 eV.", "Up to 10 eV, the mean ε₂, smoothed, has 5 peaks, of which the lowest in energy and the most prominent are 4.6 at 3.7 eV, 5.9 at 4.3 eV, 7.6 at 5.4 eV and 5.4 at 8.7 eV.", "The mean index rises by 0.2249 from 656 to 486 nm, for an Abbe number of 6.8, which doesn't count, since the crystal absorbs at or near those wavelengths.", "Sunlight (AM1.5G) offers 6.9 mA/cm² above the band gap of 2.44 eV, of which a film 500 nm thick on a mirror, with no reflection at its front, absorbs 4.5 by direct transitions. With only the radiative loss of a perfect absorber with that gap, a film's efficiency would be 8.8%.", "Spin–orbit coupling, which is left out, narrows the least direct gap by 0.40 eV, and may move the onsets by as much. A solar cell's efficiency could be far from this one.", "The remaining notes are on the crystal's structure and ground state.", "The crystal's relaxation began in space group C2/m with 10 atoms in the primitive cell, and ended within 0.03 Å of the higher symmetry of space group R-3m."]}, "run_times": {"this_property": ["HSE06 single point with band energies (10 atoms, 75 k-points, bands at 5 k-points): 16 s on 16 vCPUs (AMD EPYC).", "r²SCAN+rVV10 single point with independent-particle optics, 2 runs (10 atoms, 144 k-points): 17 s (1 k-point for the optics, 15 empty bands) and 5.4 min (30 empty bands) on 4 vCPUs (AMD EPYC).", "Together these used 27 vCPU-minutes."]}}